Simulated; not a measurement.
{"formula": "C15H10N4O2", "space_group": "P-1", "property": "spin–orbit splittings at the band edges", "method": {"name": "r²SCAN with spin–orbit coupling", "program": "dft", "known_error": "In our tests on 11 semiconductors with no atom heavier than tellurium, r²SCAN's split-off energies were typically 5% under the measured ones (in Carrier and Wei, arXiv:cond-mat/0403409), while its gaps are usually too narrow, and its spin splittings have had only one test against measurement (Sakano et al., arXiv:1205.3005)."}, "notes": ["The bands, and so the gap, were made self-consistent with spin–orbit coupling, with no atom moved.", "The crystal has an inversion, which with time reversal keeps every level twofold, so no band's spins are split.", "Coordinates of k are in the reciprocal axes of the conventional cell.", "The remaining notes are on the crystal's structure and ground state.", "In a crystal of molecules, the gap in r²SCAN+rVV10 was typically 35 to 45% narrower than by G₀W₀ in our tests."], "structure": {"cell": {"a": 5.619, "b": 8.001, "c": 13.276, "alpha": 74.92, "beta": 88.02, "gamma": 91.05}, "sites": [["C", "2i", 0.0299, 0.1594, 0.063], ["C", "2i", 0.0488, 0.6218, 0.094], ["C", "2i", 0.0767, 0.5404, 0.6999], ["C", "2i", 0.1291, 0.4136, 0.2524], ["C", "2i", 0.1611, 0.3321, 0.8603], ["C", "2i", 0.1947, 0.4941, 0.1496], ["C", "2i", 0.2211, 0.4144, 0.7559], ["C", "2i", 0.2473, 0.0175, 0.6222], ["C", "2i", 0.2547, 0.1563, 0.5337], ["C", "2i", 0.274, 0.823, 0.8483], ["C", "2i", 0.3125, 0.1982, 0.9194], ["C", "2i", 0.3604, 0.7536, 0.4222], ["C", "2i", 0.364, 0.8927, 0.3339], ["C", "2i", 0.4382, -0.0043, 0.6873], ["C", "2i", 0.4495, 0.2715, 0.5114], ["H", "2i", 0.1243, 0.6047, 0.6191], ["H", "2i", 0.0953, 0.9286, 0.6413], ["H", "2i", 0.1059, 0.1737, 0.4825], ["H", "2i", 0.2411, 0.3132, 0.2957], ["H", "2i", 0.2083, 0.6639, 0.4378], ["H", "2i", 0.2185, 0.9139, 0.2809], ["H", "2i", 0.335, 0.0165, 0.0617], ["H", "2i", 0.355, 0.4607, 0.1122], ["H", "2i", 0.3814, 0.3757, 0.7213], ["H", "2i", 0.4531, 0.3803, 0.4426], ["O", "2i", 0.4479, 0.8538, 0.7739], ["O", "2i", 0.4998, 0.155, 0.883], ["N", "2i", 0.0725, 0.9148, 0.8446], ["N", "2i", 0.1029, 0.7112, 0.9917], ["N", "2i", 0.2342, 0.1174, 0.0198], ["N", "2i", 0.305, 0.6979, 0.9338]], "relaxed_in": "r²SCAN+rVV10", "starting_structure": "a measured one from the Crystallography Open Database"}, "values": {"r²SCAN_gap_without_the_coupling_eV": 2.97, "r²SCAN_gap_with_the_coupling_eV": 2.97, "valence_top_at": "near k = (0, 0.17, −0.17)", "conduction_bottom_at": "near k = (0.17, 0.25, 0.33)", "valence_spin_splitting_meV": 0, "valence_spin_splitting_coefficient_α_eV_Å": 0, "conduction_spin_splitting_meV": 0, "conduction_spin_splitting_coefficient_α_eV_Å": 0}, "ground_state": {"method": "r²SCAN+rVV10", "program": "dft", "energy_above_hull_meV_per_atom": 234, "magnetic_order": "none"}, "notes_on_the_results": {"notes": ["Without the coupling, neither edge is a threefold level that lies clear of the other bands, so no split-off energy is given.", "The remaining notes are on the crystal's structure and ground state.", "Its volume ends 7% smaller than in the measured structure from which it began. The calculation leaves out thermal and zero-point expansion."]}, "run_times": {"this_property": ["r²SCAN single point, 2 runs (62 atoms): 7 s (24 k-points) and 17 s (80 k-points) on 16 vCPUs (AMD EPYC).", "r²SCAN single point with band energies, 2 runs (62 atoms, 24 k-points): 14 s (bands at 69 k-points) and 37 s (bands at 104 k-points) on 16 vCPUs.", "r²SCAN+SOC single point with band energies (62 atoms, 24 k-points, with a search for the band edges over many further k-points): 75 s on 16 vCPUs (Intel Xeon).", "Together these used 40 vCPU-minutes."]}}